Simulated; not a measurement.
{"formula": "WNi14Cu", "space_group": "P4/mmm", "property": "magnetocrystalline anisotropy and orbital moments", "method": {"name": "r²SCAN with spin–orbit coupling, in the projected form, by second variation, summed by tetrahedra, without the spins' canting", "program": "dft", "known_error": "On 20 ferromagnetic metals in our tests, given their measured structures and orders, it had the measured easy direction for 16 and the anisotropy constant within a factor of two for 10, but another order can reverse its sign. r²SCAN has no unique form for spins that can tilt. On 60 random magnets with small cells, in the DFT code but with smearing, older PAW data and coarser k-meshes, the spin–orbit part in its multicollinear form, which we trust less, differed from the projected form's by a median of 21%, and had the other sign for 6."}, "notes": ["These values belong to the calculated collinear order, which may well not be the real one, and another order would have others.", "With so heavy an element, second variation can be a third off a self-consistent result.", "The anisotropy is for 0 K, and includes the dipolar energy. We haven't tested the orbital moments against measurements.", "An element's sites are numbered as they come in the structure.", "The remaining notes are on the crystal's structure and ground state.", "r²SCAN can give a metal moments that are too large, or that the real one lacks, and can choose the wrong order."], "caution": "The crystal's structure or ground state is in some doubt; see the notes after the results.", "values": {"anisotropy_constant_MJ_per_m3": -0.88, "anisotropy_energy_meV_per_magnetic_atom": -0.079, "easy_plane_at_right_angles_to": "c", "direction_is_clear_of_the_k_point_error": true, "field_that_turns_it_out_of_the_plane_T": 4.5, "spin_magnetisation_T": 0.49, "orbital_moments_μB": {"spins along c": {"W": 0.023, "Ni1": 0.078, "Ni2": 0.064, "Ni3": 0.05, "Ni4": 0.009, "Ni5": 0.039, "Cu": -0.001}, "spins along a": {"W": 0.012, "Ni1": 0.077, "Ni2": 0.068, "Ni3": 0.05, "Ni4": 0.017, "Ni5": 0.036, "Cu": 0.003}}}, "structure": {"cell": {"a": 4.983, "c": 6.998}, "sites": [["W", "1a", 0, 0, 0], ["Ni", "1b", 0, 0, 0.5], ["Ni", "1d", 0.5, 0.5, 0.5], ["Ni", "2e", 0, 0.5, 0.5], ["Ni", "2f", 0, 0.5, 0], ["Ni", "8r", 0.2507, 0.2507, 0.2541], ["Cu", "1c", 0.5, 0.5, 0]], "relaxed_in": "r²SCAN", "starting_structure": "a calculated one from the Alexandria database"}, "ground_state": {"method": "r²SCAN", "program": "dft", "energy_above_hull_meV_per_atom": 47, "magnetic_order": "ferromagnetic", "kind_of_order_is_decided_in_this_method": false}, "notes_on_the_results": {"notes": ["Spin–orbit coupling is added to the collinear state by second variation. In r²SCAN the spin moments within atomic spheres are W −0.08, Ni1 1.02, Ni2 0.76, Ni3 0.76, Ni4 0.23, Ni5 0.53, Cu 0.03 μB.", "The spins lie in the plane at right angles to c. Along c they cost 0.079 meV per magnetic atom more, so K = −0.88 MJ/m³, to within about 0.07 from the k-points and how they are summed.", "In meV per magnetic atom, the energy along a less that along c is made of −0.065 from spin–orbit coupling in second variation with smearing, −0.013 from removing the smearing and −0.002 from the dipolar fields between the atoms (without a sample's shape). Half the change in each element's spin–orbit energy is W −0.045, Ni −0.012, Cu +0.001. That splits what two elements cause together equally between them, and would add up to the first part if second order were exact.", "Orbital moments are means over a site's atoms, projected on orthogonalised (Löwdin) atomic orbitals, in second variation, and positive where parallel to the atom's spin.", "As a magnet it has no easy axis, and so no magnetic hardness.", "The dipolar part is summed over the spin density of the run without spin–orbit coupling. It leaves out each atom's field on itself, taking an atom to be all the points that lie nearest to it.", "In its projected form, r²SCAN sees the spin density only along the direction that is being tested, so a tilt of the spins away from that direction has no exchange field. Symmetry lets the spins cant when they lie along some of these directions. The projected form leaves out the energy of that canting, which can exceed the whole anisotropy, and reverse its sign.", "The finest k-mesh has 5,832 points. The directions' energies are summed on it by tetrahedra, which have no smearing but converge more slowly with the k-mesh. The density, the spin and orbital moments and the elements' shares have a Gaussian smearing of 0.1 eV. The PAW data and the cutoff, of 528 eV, are the defaults of the DFT code.", "The remaining notes are on the crystal's structure and ground state.", "The magnetic order is undecided, since the lowest states are too close to rank with confidence."]}, "run_times": {"this_property": ["r²SCAN single point (16 atoms, 216 k-points, spin-polarised): 2.3 min on 4 vCPUs (Intel Xeon).", "NumPy and SciPy, dipolar sum over the spin density: 21 s on 4 vCPUs (Intel Xeon).", "r²SCAN single point with force-theorem magnetic anisotropy, continued from the converged state, 2 runs (16 atoms, 216 k-points, spin-polarised): 14 min (1,728-point k-mesh for the non-self-consistent bands) and 37 min (5,832-point k-mesh for the non-self-consistent bands) on 4 vCPUs (Intel Xeon).", "Together these used 3.6 vCPU-hours."]}}